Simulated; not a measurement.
{"formula": "SrNbTeO6", "space_group": "P-31c", "property": "relaxed structure and formation energy", "method": {"name": "r²SCAN", "program": "dft", "known_error": "On oxides and halides in our tests, it missed measured formation enthalpies by 0.07 eV per atom and volumes by 1% on average. Its competing phases and elements may have used any of our builds. Put on one zero, their energies agreed within 0.13 meV per atom in nine of ten, but about one magnetic run in fifty ended in another state."}, "notes": ["A learned potential took the relaxation's first steps, and DFT finished it. No distortion of lower symmetry was looked for, except any that an order of spins or orbitals brings, so the crystal may be unstable against one.", "The values with spin–orbit coupling rest on a further run, with no atom moved. All the others leave it out.", "The hull is built from a list of measured and predicted phases of these elements, in the same method. Most of those were relaxed by a learned potential and then loosely by DFT, which in a few left the potential's cell as it was.", "In our tests the cohesive energies of 22 transition metals missed by 0.4 eV per atom on average, and a compound carries its elements' errors in proportion.", "The states at the Fermi level are averaged over about 0.1 eV.", "Our list of phases has no other structure of this formula, so none was compared."], "caution": "Some of these results are doubtful; see the notes after them.", "structure": {"cell": {"a": 5.398, "c": 10.571}, "sites": [["Sr", "2b", 0, 0, 0], ["Nb", "2c", "1/3", "2/3", 0.25], ["Te", "2d", "2/3", "1/3", 0.25], ["O", "12i", 0.001, 0.3852, 0.1448]], "relaxed_in": "r²SCAN", "before_relaxation": {"source": "a calculated one from the Alexandria database", "space_group": "P-31c", "cell": {"a": 5.464, "c": 10.729}, "sites": [["Sr", "2b", 0, 0, 0], ["Nb", "2c", "1/3", "2/3", 0.25], ["Te", "2d", "2/3", "1/3", 0.25], ["O", "12i", 0.0014, 0.3841, 0.1448]]}}, "values": {"formation_energy_eV_per_atom": -2.272, "energy_above_hull_meV_per_atom": 132, "cohesive_energy_eV_per_atom": 5.33, "band_gap_eV": 0.0, "states_at_fermi_level_per_eV_per_atom": 0.38, "unenhanced_sommerfeld_coefficient_mJ_per_K2_per_mol_of_atoms": 0.89, "density_g_per_cm3": 5.03, "volume_Å3_per_atom": 14.82, "magnetic_order": "none", "formation_energy_with_spin_orbit_eV_per_atom": -2.264, "band_gap_with_spin_orbit_eV": 0.0, "states_at_fermi_level_with_spin_orbit_per_eV_per_atom": 0.38, "dimensions_of_bonding": 3, "is_polar": false, "nearest_neighbours_Å": {"Nb–O": 2.01, "Te–O": 2.02, "Sr–O": 2.58}, "neighbours": {"Sr": "6 O at 2.58 Å [SrO₆ octahedron]", "Nb": "6 O at 2.01 Å [NbO₆ octahedron, angles 79 to 98°]", "Te": "6 O at 2.02 Å [TeO₆ octahedron, angles 78 to 98°]", "O": "1 Nb at 2.01 Å, 1 Te at 2.02 Å (Nb–O–Te 101°) and 1 Sr at 2.58 Å"}, "lowest_mixture_of_other_formulas": [{"formula": "SrNb2O6", "space_group": "P2_1/c", "share_of_atoms": 0.5, "formation_energy_eV_per_atom": -3.131, "structure_is_from": "the Materials Project"}, {"formula": "SrTe3O8", "space_group": "P4_2/m", "share_of_atoms": 0.333, "formation_energy_eV_per_atom": -1.535, "structure_is_from": "the Materials Project"}, {"formula": "SrTeO4", "space_group": "Pbcn", "share_of_atoms": 0.167, "formation_energy_eV_per_atom": -1.962, "structure_is_from": "the Materials Project"}], "energy_above_that_mixture_meV_per_atom": 132}, "notes_on_the_results": {"notes": ["Through its 6 O, Sr shares corners with 6 Nb and 6 Te. Through its 6 O, Nb shares edges with 3 Te, and corners with 6 Sr. Through its 6 O, Te shares edges with 3 Nb, and corners with 6 Sr.", "The formation energy is relative to fcc Sr (ferromagnetic in r²SCAN, unlike the real metal; the moments lower that metal by about 8 meV per Sr atom), bcc Nb, trigonal Te and O₂ molecules.", "No lower state came from starting with parallel spins. The relaxation ended with a net 0.41 μB in its cell of 18 atoms, which counts as only a trace, so the final run had no spin.", "By the formula's charges, its Te has a partly filled s shell, so in the real crystal those ions may split into two valences and open a gap. In our tests BaBiO₃, SrBiO₃ and BiO₂ were metals with one Bi site, but had gaps in lower forms with two."]}, "run_times": {"relaxation_and_ground_state": ["The learned potential PET-MAD, first guess at the structure, which DFT may not use (18 atoms): 12 s on 4 vCPUs (AMD EPYC).", "r²SCAN single point, 2 runs (18 atoms): 10 s (144 k-points, light settings) and 14 s (48 k-points, spin-polarised) on 4 vCPUs (AMD EPYC).", "r²SCAN single point, 3 runs (18 atoms): from 9 s (144 k-points, spin-polarised, light settings) to 12 s (405 k-points) on 16 vCPUs (AMD EPYC), summing to 30 s.", "r²SCAN relaxation, 2 runs (18 atoms, 196 k-points, spin-polarised, 7 steps): 15 to 26 s each on 16 vCPUs (AMD EPYC).", "r²SCAN single point with band energies (18 atoms, 256 k-points, bands at 123 k-points): 15 s on 16 vCPUs (AMD EPYC).", "r²SCAN single point with density of states (18 atoms, 75 k-points, 600-point k-mesh for the density of states): 11 s on 16 vCPUs (AMD EPYC).", "r²SCAN+SOC single point with density of states (18 atoms, 75 k-points, 600-point k-mesh for the density of states): 25 s on 16 vCPUs (AMD EPYC).", "Together these used 35 vCPU-minutes."]}}